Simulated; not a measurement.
{"formula": "C18H8O6Re2", "space_group": "P2_1/c", "property": "relaxed structure and formation energy", "method": {"name": "r²SCAN+rVV10", "program": "dft", "known_error": "On molecular and organic crystals with hydrogen in our tests, none with a Hubbard U, it put 14 formation energies 0.1 eV per atom below their measured enthalpies, and made volumes 5% too small, on average. Its competing phases and elements may have used any of our builds. Put on one zero, their energies agreed within 0.13 meV per atom in nine of ten, but about one magnetic run in fifty ended in another state."}, "notes": ["The values with spin–orbit coupling rest on a further run, with no atom moved. All the others leave it out.", "The hull is built from a list of measured and predicted phases of these elements, in the same method. Most of those were relaxed by a learned potential and then loosely by DFT, which in a few left the potential's cell as it was.", "In our tests the cohesive energies of 22 transition metals missed by 0.4 eV per atom on average, and a compound carries its elements' errors in proportion.", "The formation energy leaves out zero-point energy, which matters with so much hydrogen.", "The cohesive energy is relative to free atoms, and not to free molecules.", "An organic compound can lie far above the hull and still keep, since its bonds change only over high barriers.", "The groups are judged by their atoms' distances, and leave out bonds to metals.", "A label such as H1 counts that element's sites, in the structure's order.", "The formation energy is relative to hcp Re, H₂ molecules, graphite and O₂ molecules.", "Our list of phases has no other structure of this formula, so none was compared.", "In a crystal of molecules, the gap in r²SCAN+rVV10 was typically 35 to 45% narrower than by G₀W₀ in our tests."], "structure": {"cell": {"a": 6.197, "b": 11.577, "c": 11.703, "beta": 97.57}, "sites": [["Re", "4e", 0.242, 0.2147, 0.0856], ["H", "4e", 0.0899, 0.1588, 0.3626], ["H", "4e", 0.1255, 0.682, 0.798], ["H", "4e", 0.2235, 0.7422, 0.0226], ["H", "4e", 0.2503, 0.0635, 0.7243], ["C", "4e", 0.0297, 0.6634, 0.8663], ["C", "4e", 0.082, 0.6948, 0.985], ["C", "4e", 0.083, 0.151, 0.4541], ["C", "4e", 0.1194, 0.0706, 0.121], ["C", "4e", 0.1679, 0.1005, 0.6459], ["C", "4e", 0.2394, 0.0901, 0.5344], ["C", "4e", 0.392, 0.1392, 0.9751], ["C", "4e", 0.4223, 0.0283, 0.5096], ["C", "4e", 0.4837, 0.1858, 0.2004], ["O", "4e", 0.0368, 0.5151, 0.6415], ["O", "4e", 0.368, 0.6703, 0.23], ["O", "4e", 0.4808, 0.0976, 0.9043]], "relaxed_in": "r²SCAN+rVV10", "before_relaxation": {"source": "a measured one from the Crystallography Open Database", "space_group": "P2_1/c", "cell": {"a": 6.263, "b": 11.726, "c": 11.847, "beta": 98.21}, "sites": [["Re", "4e", 0.2426, 0.2188, 0.085], ["H", "4e", 0.0824, 0.1528, 0.3704], ["H", "4e", 0.1115, 0.6737, 0.8054], ["H", "4e", 0.2122, 0.7299, 0.0188], ["H", "4e", 0.244, 0.0619, 0.7165], ["C", "4e", 0.0205, 0.6602, 0.8669], ["C", "4e", 0.0758, 0.6913, 0.9845], ["C", "4e", 0.0849, 0.1494, 0.4549], ["C", "4e", 0.1214, 0.0771, 0.1214], ["C", "4e", 0.173, 0.0989, 0.6448], ["C", "4e", 0.2431, 0.09, 0.5351], ["C", "4e", 0.39, 0.1422, 0.9766], ["C", "4e", 0.4269, 0.0273, 0.5098], ["C", "4e", 0.4832, 0.1898, 0.1989], ["O", "4e", 0.0423, 0.5079, 0.6446], ["O", "4e", 0.3675, 0.6744, 0.233], ["O", "4e", 0.4769, 0.0997, 0.9079]]}}, "values": {"formation_energy_eV_per_atom": -0.209, "energy_above_hull_meV_per_atom": 321, "cohesive_energy_eV_per_atom": 5.81, "band_gap_eV": 3.03, "gap_is_direct": true, "least_direct_gap_eV": 3.03, "density_g_per_cm3": 2.76, "volume_Å3_per_atom": 12.24, "magnetic_order": "none", "formation_energy_with_spin_orbit_eV_per_atom": -0.202, "band_gap_with_spin_orbit_eV": 3.02, "least_direct_gap_with_spin_orbit_eV": 3.02, "covalent_groups_of_non_metals_per_formula_unit": {"C12H8": 1, "CO": 6}, "dimensions_of_bonding": 0, "is_polar": false, "nearest_neighbours_Å": {"H–C": 1.08, "C–O": 1.16, "C–C": 1.21, "Re–C": 1.9}, "neighbours": {"Re": "8 C (3 at 1.90, 4 at 2.32 and 1 at 2.34 Å)", "H1, H2, H3 and H4": "1 C at 1.08 Å", "C1, C2, C3 and C5": "1 H at 1.08 Å, 2 C at 1.42 to 1.44 Å (C–C–C 108°) and 1 Re at 2.32 Å", "C4, C7 and C9": "1 O at 1.16 Å and 1 Re at 1.90 Å (O–C–Re 177 to 179°)", "C6": "3 C (1 at 1.40 and 2 at 1.44 Å) and 1 Re at 2.34 Å", "C8": "2 C at 1.21 and 1.40 Å (178° apart)", "O1, O2 and O3": "1 C at 1.16 Å"}, "lowest_mixture_of_other_formulas": [{"formula": "C", "share_of_atoms": 0.515}, {"formula": "H2O", "space_group": "R-3", "share_of_atoms": 0.353, "formation_energy_eV_per_atom": -1.067, "structure_is_from": "the Materials Project"}, {"formula": "ReO2", "space_group": "Pbcn", "share_of_atoms": 0.088, "formation_energy_eV_per_atom": -1.69, "structure_is_from": "the Materials Project"}, {"formula": "Re2C", "space_group": "P6_3/mmc", "share_of_atoms": 0.044, "formation_energy_eV_per_atom": -0.104, "structure_is_from": "the Materials Project"}], "energy_above_that_mixture_meV_per_atom": 321}, "measured": ["Measured at 100 K: a = 6.263 Å, b = 11.726 Å, c = 11.847 Å and β = 98.21° (Romanov et al., Acta Crystallographica C, 2009; COD 2017415). The relaxed volume is 3.4% smaller. In the measured cell, the relaxed fractional coordinates put every atom but H within 0.10 Å of its measured place, and every H within 0.17 Å. A measured place of H is often rough, above all where it was found with X-rays, which hardly see H and put it too near the atom that it is bonded to."], "notes_on_the_results": {"notes": ["DFT reaches this structure both by itself and after a learned potential has taken the relaxation's first steps. No distortion of lower symmetry was looked for, except any that an order of spins or orbitals brings, so the crystal may be unstable against one.", "The strongest bonds, judged by their lengths, form separate Re₂H₈C₁₈O₆ groups, and the shortest contact between those is H–O at 2.42 Å. Between atoms other than H it is C–O at 3.10 Å.", "No moments survive from a start with parallel spins.", "The band gap is direct, at Γ."]}, "run_times": {"relaxation_and_ground_state": ["The learned potential PET-MAD, first guess at the structure, which DFT may not use (68 atoms): 60 s on 4 vCPUs (AMD EPYC).", "r²SCAN+rVV10 single point, 3 runs (68 atoms): from 14 s (8 k-points) to 62 s (12 k-points, spin-polarised) on 16 vCPUs (Intel Xeon), summing to 2.2 min.", "r²SCAN+rVV10 relaxation, 3 runs (68 atoms): from 30 s (8 k-points, 10 steps) to 53 s (12 k-points, 13 steps) on 16 vCPUs (Intel Xeon), summing to 2.2 min.", "r²SCAN+rVV10 single point with band energies, 2 runs (68 atoms, 12 k-points): 20 s (bands at 6 k-points) and 42 s (bands at 65 k-points) on 16 vCPUs (Intel Xeon).", "r²SCAN+rVV10+SOC single point with band energies (68 atoms, 8 k-points, bands at 10 k-points): 44 s on 16 vCPUs (Intel Xeon).", "Together these used 1.7 vCPU-hours."]}}